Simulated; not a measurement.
{"formula": "MnS", "space_group": "F-43m", "property": "the optical frequencies, with the atoms that move in each", "method": {"name": "lattice dynamics at Γ, starting from the crystal as relaxed in PBEsol", "program": "our DFT code", "run_in": "PBEsol", "as_run": ["Our DFT code calculated the vibrations at Γ by perturbation theory in PBEsol, for the relaxed crystal, in its magnetic order and averaged over that order's domains."], "in_general": "The harmonic frequencies at the zone centre of the primitive cell are calculated in the ground state's own method and magnetic order, for a metal or an insulator. They leave out the longitudinal shift, anharmonicity and the rest of the zone, so they can't show that a crystal is stable. Against 15 or more crystals' measurements, r²SCAN's and HSE06's highest frequency was typically 2 or 3% off, more if soft. Our DFT code gives the force constants, or VASP the forces on displaced atoms, from which our own scripts take them. The scripts impose the crystal's symmetry and the acoustic sum rule, and find the modes."}, "notes": ["Our DFT code calculated the vibrations at Γ by perturbation theory in PBEsol, for the relaxed crystal, in its magnetic order and averaged over that order's domains."], "values": {"lowest_optical_vibration_at_Γ_in_cm⁻¹": 310, "highest_vibration_at_Γ_without_the_longitudinal_shift_in_cm⁻¹": 310}, "structure": {"cell": {"a": 5.351}, "sites": [["Mn", "4a", 0, 0, 0], ["S", "4c", 0.25, 0.25, 0.25]], "relaxed_in": "PBEsol", "starting_structure": "a measured one from the Crystallography Open Database"}, "notes_on_the_results": {"notes": ["Optical vibrations at Γ in cm⁻¹: 310 (×3). Its kinetic energy is 63% S and 37% Mn. In a polar crystal these are the transverse frequencies.", "Each element's frequency in cm⁻¹, if one of its atoms moved in every primitive cell, all in step, with the other atoms held, as a root mean square over sites and directions: Mn 188 and S 247. That leaves out the forces between an atom and its own copies, the nearest 3.8 Å away, so an atom that moved alone could be far faster. The root mean square of all the frequencies at Γ, with the three acoustic ones as zero, is 219 cm⁻¹."]}, "run_times": {"this_calculation": ["Our DFT code, PBEsol DFPT Γ-point phonons with their ground state (8 atoms, 147 k-points, spin-polarised): 3.2 min on 16 vCPUs (Intel Xeon)."]}}